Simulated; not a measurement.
{"formula": "Rb2VO(P2O7)", "space_group": "Pnma", "property": "electric field gradients and quadrupole couplings", "method": {"name": "r²SCAN+U (U = 1 eV on V)", "program": "dft", "known_error": "In our tests on 74 crystals, none a known magnet or with a U, 83 quadrupole couplings lay typically 10% from the measured ones, but small ones can be far off, and in four salts with nearly degenerate d orbitals Fe's Mössbauer splittings were mostly 1.6 to 3 times too large."}, "notes": ["The gradients are for atoms at rest. Vzz is the tensor's principal value of largest size. A coupling is the size of eQVzz/h, for the isotope's tabulated quadrupole moment Q (Stone, IAEA, INDC(NDS)-0833, 2021). A site's number counts its element's sites in the structure's order.", "The gradients are those of the magnetic state, whose order, uneven filling of the orbitals or slight distortion can give a site a gradient or an asymmetry that the structure's symmetry forbids. Where it makes a site's atoms differ, the largest is given. An NQR line leaves out the hyperfine field of that order, which would split it.", "The remaining notes are on the crystal's structure and ground state.", "r²SCAN+U can choose the wrong magnetic order, or give one to a crystal that really has none.", "A U can give moments to a compound with one d electron that really has none, as it does the metal SrVO₃, and VO₂, whose ions really pair."], "caution": "The crystal's structure or ground state is in some doubt; see the notes after the results.", "values": {"sites": {"Rb1": {"Vzz_1e21_V_per_m2": -2.95, "asymmetry": 0.03, "isotope": "87Rb", "quadrupole_coupling_size_MHz": 9.51, "highest_NQR_line_MHz": 4.75}, "Rb2": {"Vzz_1e21_V_per_m2": 4.48, "asymmetry": 0.43, "isotope": "87Rb", "quadrupole_coupling_size_MHz": 14.5, "highest_NQR_line_MHz": 7.46}, "V": {"Vzz_1e21_V_per_m2": 8.13, "asymmetry": 0.02, "Vzz_axis": "towards a neighbouring O", "isotope": "51V", "quadrupole_coupling_size_MHz": 10.2, "highest_NQR_line_MHz": 2.19}, "P": {"Vzz_1e21_V_per_m2": 5.89, "asymmetry": 0.74}, "O1": {"Vzz_1e21_V_per_m2": 12.5, "asymmetry": 0.54, "isotope": "17O", "quadrupole_coupling_size_MHz": 7.71, "highest_NQR_line_MHz": 2.2}, "O2": {"Vzz_1e21_V_per_m2": -1.18, "asymmetry": 0.04, "isotope": "17O", "quadrupole_coupling_size_MHz": 0.732, "highest_NQR_line_MHz": 0.219}, "O3": {"Vzz_1e21_V_per_m2": 7.6, "asymmetry": 0.07, "isotope": "17O", "quadrupole_coupling_size_MHz": 4.71, "highest_NQR_line_MHz": 1.41}, "O4": {"Vzz_1e21_V_per_m2": 9.63, "asymmetry": 0.41, "isotope": "17O", "quadrupole_coupling_size_MHz": 5.96, "highest_NQR_line_MHz": 1.73}, "O5": {"Vzz_1e21_V_per_m2": 9.15, "asymmetry": 0.21, "isotope": "17O", "quadrupole_coupling_size_MHz": 5.66, "highest_NQR_line_MHz": 1.68}}}, "structure": {"cell": {"a": 12.465, "b": 7.206, "c": 9.547}, "sites": [["Rb", "4c", 0.1001, 0.25, 0.1322], ["Rb", "4c", 0.3958, 0.25, 0.9173], ["V", "4c", 0.2886, 0.25, 0.475], ["P", "8d", 0.1528, 0.0453, 0.7239], ["O", "4c", 0.1583, 0.25, 0.7947], ["O", "4c", 0.4087, 0.25, 0.5322], ["O", "8d", 0.0396, 0.5159, 0.7088], ["O", "8d", 0.2241, 0.5663, 0.8231], ["O", "8d", 0.2111, 0.0604, 0.5821]], "relaxed_in": "r²SCAN+U (U = 1 eV on V)", "starting_structure": "a calculated one from the Materials Project"}, "ground_state": {"method": "r²SCAN+U", "program": "dft", "energy_above_hull_meV_per_atom": 7, "magnetic_order": "ferromagnetic", "kind_of_order_is_decided_in_this_method": false}, "notes_on_the_results": {"notes": ["Among the atoms of V, Vzz lies along 2 different directions.", "By Löwdin's projections, V's d orbitals hold 3.24 electrons, and dxy + dx²−y² − (dxz + dyz)/2 − dz² is +0.29, with z along the axis of Vzz. These counts move charge from anions to cations, so they compare only between sites with like neighbours, and to about 0.03 electron. A positive imbalance makes Vzz more positive, but uneven p orbitals, which aren't counted, often outweigh it.", "The remaining notes are on the crystal's structure and ground state.", "The crystal lies 7 meV per atom above another structure of this formula, a measured one (COD 1530290) in space group P2_12_12_1.", "The magnetic order is undecided, since the lowest states are too close to rank with confidence.", "The electrons with a U may settle in several states, and this is the lowest that a search found in this cell."]}, "run_times": {"this_property": ["r²SCAN+U single point with electric field gradients (52 atoms, 48 k-points, spin-polarised): 2.4 min on 16 vCPUs (Intel Xeon).", "r²SCAN+U single point (52 atoms, 48 k-points, spin-polarised): 96 s on 16 vCPUs (AMD EPYC).", "Together these used 64 vCPU-minutes."]}}